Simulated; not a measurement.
{"material": "amorphous Sb₁₁Te₈₉", "nominal_atomic_percent": {"Sb": 11.0, "Te": 89.0}, "how_its_cells_were_made": "A learned potential (a NEP) cooled 6 melts of about 100 atoms (starting temperature 1200 K) at 0.7 to 6.3 K/ps, under 0.3 GPa, and another, PET-MAD, annealed them. VASP, in r²SCAN+rVV10 without spin, then relaxed each glass's atoms and volume at 0 K. The melts were cooled under a load, which was chosen to bring six trial glasses near their measured densities. So fast a quench leaves more disorder than a real glass has, and the composition may really crystallise or unmix.", "remarks": ["Some of these results are doubtful; see the notes after them."], "cell": "Number 4 of 5. One cell's values scatter about the glass's.", "atoms_in_the_cell": {"Sb": 10, "Te": 87}, "structure": {"method": "A learned potential's quench, last relaxed in r²SCAN+rVV10 by our DFT code.", "cubic_cell_side_angstrom": 15.173, "positions_angstrom": {"Sb": [[11.21, 10.9, 13.55], [3.44, 3.75, 10.87], [5.37, 5.42, 14.24], [12.28, 7.32, 14.99], [15.06, 10.01, 13.69], [12.4, 5.98, 5.52], [12.72, 11.13, 9.19], [8.95, 6.16, 5.59], [13.41, 0.88, 3.25], [1.56, 14.77, 14.36]], "Te": [[9.14, 6.69, 2.7], [13.37, 9.72, 0.89], [12.01, 0.4, 13.98], [10.91, 9.14, 7.87], [7.72, 0.7, 7.13], [11.18, 13.61, 8.2], [14.38, 2.74, 1.27], [3.92, 2.63, 7.99], [10.28, 9.55, 3.82], [12.99, 13.75, 1.57], [6.52, 12.37, 9.26], [15.07, 5.37, 4.95], [6.25, 0.49, 3.14], [9.63, 14.06, 10.8], [4.65, 8.66, 11.11], [10.71, 12.11, 4.8], [4.19, 11.97, 7.84], [8.82, 11.99, 7.12], [11.75, 2.47, 8.86], [3.03, 11.87, 14.81], [12.64, 6.7, 8.39], [5.03, 0.97, 12.08], [4.44, 12.12, 12.39], [4.99, 7.27, 4.59], [5.55, 4.44, 1.72], [9.6, 9.1, 0.0], [14.9, 5.94, 0.02], [2.54, 14.84, 5.38], [13.06, 2.73, 6.21], [8.21, 3.79, 1.65], [9.11, 10.92, 11.52], [12.82, 8.77, 4.96], [14.87, 8.8, 9.29], [14.16, 5.12, 12.17], [7.76, 1.65, 15.02], [10.63, 1.22, 3.0], [3.98, 9.14, 8.02], [11.76, 5.7, 2.27], [1.18, 11.19, 2.57], [3.22, 6.32, 6.61], [0.04, 1.96, 13.47], [2.9, 14.45, 11.3], [14.51, 4.4, 9.36], [7.39, 13.88, 5.17], [6.4, 8.38, 1.96], [5.84, 4.64, 7.61], [7.2, 3.97, 5.12], [9.8, 4.84, 8.66], [5.6, 6.07, 10.76], [10.35, 2.83, 5.31], [7.17, 3.51, 13.07], [1.78, 8.85, 6.17], [1.16, 1.74, 10.82], [9.46, 8.48, 10.19], [1.49, 10.35, 10.87], [1.48, 7.5, 13.72], [2.78, 11.28, 4.8], [4.73, 13.66, 1.49], [1.68, 14.84, 2.24], [7.99, 7.65, 13.45], [12.79, 8.93, 12.21], [7.89, 2.94, 9.45], [14.5, 13.88, 5.88], [4.34, 1.69, 4.78], [11.36, 2.99, 15.04], [14.74, 11.42, 7.25], [7.96, 13.84, 13.21], [13.31, 0.05, 9.63], [11.47, 4.65, 12.8], [5.83, 9.46, 13.62], [3.69, 8.16, 0.76], [0.38, 0.39, 7.91], [1.72, 5.86, 9.95], [13.6, 11.96, 3.63], [1.81, 2.43, 2.39], [0.35, 7.77, 3.53], [2.71, 6.33, 2.62], [7.12, 10.67, 3.38], [3.92, 1.53, 14.63], [2.83, 4.08, 13.9], [14.21, 13.03, 13.46], [9.89, 1.69, 11.17], [5.52, 0.07, 8.71], [10.0, 13.96, 15.12], [7.09, 8.14, 6.28], [7.13, 12.24, 1.06], [15.15, 12.74, 10.83]]}}, "density": {"method": "The volume that VASP's r²SCAN+rVV10 gave after the learned potential's quench.", "known_error": "It was about 4% under the measured density in 32 chalcogenide glasses and films.", "g_per_cm3": 5.86}, "thermal_conductivity": {"method": "Calculated by the harmonic theory of Allen and Feldman, in r²SCAN+rVV10 without spin, by our plane-wave PAW DFT code. That relaxed the cell's atoms again at its volume, to 0.003 eV/Å, and found its force constants by perturbation theory, at 300 eV and Γ. They were interpolated to 4×4×4 wavevectors. The long-ranged forces of the Born charges are left out in this cell, where the filled and empty levels at that k-point, which may be a defect's, lie within 0.5 eV, and the levels there are smeared by 0.05 eV. A mode's diffusivity sums its couplings to the others by the heat flux, and we gave that sum's delta function a Gaussian's standard deviation of 0.26 meV, which is four spacings of the lower half of the modes. The modes have Bose–Einstein statistics, and the structure is frozen at every temperature. Anharmonicity, the long free paths of sound waves, any electrons' heat and a film's interfaces are left out.", "known_error": "It usually reads low, and it failed its check on changes. For about 35 chalcogenide glasses and films at room temperature, it gave a median of about 0.75 of the measured value, and 0.6 to 1.15 for eight in ten. Most bulk selenides read about 0.7, as did Ge₂Sb₂Te₅, the best-measured film, while one laboratory's films and two Te-rich glasses mostly read high. It followed the changes among bulk Ge–Ga–Se glasses, but among like tellurides it did worse than assuming none. Other temperatures are unchecked, and many such glasses soften or crystallise below 600 K.", "cautions": ["Some of these results are doubtful; see the notes after them."], "at_300_k_w_per_m_k": 0.163, "along_x_y_and_z_at_300_k_w_per_m_k": [0.162, 0.161, 0.165], "by_temperature_w_per_m_k": {"100 K": 0.154, "150 K": 0.159, "200 K": 0.161, "250 K": 0.162, "300 K": 0.163, "400 K": 0.163, "500 K": 0.163, "600 K": 0.163}, "notes_on_the_results": {"cautions": ["In this cell, some interpolated modes away from Γ are imaginary, and are left out."]}}, "notes_on_the_results": {"remarks": ["4 of the 6 melts showed Bragg peaks at first, and ended amorphous only when cooled again, faster.", "1 of the 6 melts ended with crystallites or stacked layers, and is left out."]}, "run_times": ["r²SCAN+rVV10 relaxation, perturbation theory and Allen–Feldman sums in our DFT code (97 atoms): 3,098 s on 16 vCPUs (AMD EPYC)."]}